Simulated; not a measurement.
{"formula": "BaZnF4", "space_group": "I4/mcm", "property": "Bader charges", "method": {"name": "r²SCAN, with Bader's analysis of the density", "program": "our DFT code", "known_error": "In our tests on over 100 crystals, our DFT code's and VASP's mean charges of an element differed by 0.01 e in the median, and by about 0.3 e at most, in perchlorates, where our DFT code's match a calculation with all the electrons."}, "notes": ["A Bader charge is not an oxidation state: in a salt it's usually smaller, and in an alloy it also counts how the atoms share the space.", "Our own script averages the atoms' charges, and gives any maximum of the density on a bond between two like atoms of a non-metal or metalloid to those atoms.", "The remaining notes are on the crystal's structure and ground state.", "The gap of a halide in r²SCAN is typically 25 to 35% too narrow, by our tests."], "caution": "The crystal's structure or ground state is in some doubt; see the notes after the results.", "structure": {"cell": {"a": 5.925, "c": 11.26}, "sites": [["Ba", "4a", 0, 0, 0.25], ["Zn", "4d", 0, 0.5, 0], ["F", "16l", 0.168, 0.668, 0.1187]], "relaxed_in": "r²SCAN", "starting_structure": "a calculated one from the Open Quantum Materials Database"}, "values": {"mean_charges_e": {"Ba": 1.73, "Zn": 1.49, "F": -0.81}, "mean_basin_volumes_Å3": {"Ba": 23.4, "Zn": 11.2, "F": 15.7}}, "ground_state": {"method": "r²SCAN", "program": "our DFT code", "energy_above_hull_meV_per_atom": 104, "magnetic_order": "none"}, "notes_on_the_results": {"notes": ["The remaining notes are on the crystal's structure and ground state.", "Another structure of this formula, a measured one (COD 2104455) in space group Cmc2_1, lies 102 meV per atom below the crystal."]}, "run_times": {"this_property": ["Our DFT code, r²SCAN single point with Bader charges (12 atoms, 200 k-points): 8 s on 4 vCPUs (AMD EPYC)."]}}